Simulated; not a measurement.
{"formula": "Hg2BeTe3", "space_group": "Cmc2_1", "property": "point defect", "of": {"defect": "Co on Hg's site"}, "method": {"name": "HSE06 supercell at one k-point, with the atoms held where r²SCAN+rVV10 left them after a search in PBEsol, and corrected for its size", "program": "VASP 6.6.1, with our DFT code for the band gap and the permittivities, and pydefect 0.10.1 for the correction", "known_error": "Twelve levels of V to Ni in five semiconductors, none an oxide or halide, lay 0.2 eV too near the valence band on average and up to 0.75."}, "notes": ["Charges from +3 to −3 were calculated, in a supercell of 48 atoms whose images lie 10.5 Å apart. There, at one mean-value k-point, away from Γ, VASP relaxed 33 defect structures with PBEsol, and then, with r²SCAN+rVV10, the best at each charge that the defect held. A relaxation stops, often at its first step in the second functional, once it is predicted to gain under 4 meV more in the first or 8 meV in the second, and that gain is counted. One that runs out of steps may have up to 50 meV left. The size correction (after Kumagai and Oba) uses a static permittivity of 15.8 to 15.9 by axis.", "Where Co has a partly filled d or f shell, its levels are less sure, since its structures and spins come from semilocal functionals, and a hybrid too can misplace such a shell.", "Only the nearest neighbours are listed, so longer bonds may be left out.", "The remaining notes are on the crystal's structure and ground state.", "Without spin–orbit coupling, a narrow gap in r²SCAN+rVV10 of a compound of Sb, Te, Hg or Tl can be too wide as well as too narrow.", "With spin–orbit coupling a gap in r²SCAN+rVV10 is usually too narrow, so it needn't be nearer the real one than the gap without."], "caution": "Some of these results are doubtful; see the notes after them.", "values": {"host_band_gap_eV": 1.22, "stable_charges": [0, -1], "transition_levels": [{"charges": "0/-1", "above_valence_band_eV": 1.11, "below_conduction_band_eV": 0.11}]}, "structure": {"cell": {"a": 13.102, "b": 7.596, "c": 7.195}, "sites": [["Hg", "8b", 0.1584, 0.1696, 0], ["Be", "4a", 0, 0.3459, 0.494], ["Te", "4a", 0, 0.3686, 0.8377], ["Te", "8b", 0.1506, 0.1866, 0.391]], "relaxed_in": "r²SCAN+rVV10", "starting_structure": "a calculated one from the Open Quantum Materials Database"}, "ground_state": {"method": "r²SCAN+rVV10", "program": "our DFT code", "energy_above_hull_meV_per_atom": 13, "magnetic_order": "none"}, "notes_on_the_results": {"notes": ["VASP then ran HSE06 on three of the defect's structures and on the perfect cell, with the atoms held. Those are the states that were stable in r²SCAN or might become so, with any other spin that lay lowest in PBEsol but that neither of the two could hold, and the hybrid hasn't tested any other charge. The valence-band top is the perfect cell's highest level, moved by r²SCAN's step from its k-point to the true top, and the gap of 1.2 eV is HSE06's by our DFT code. These values leave out spin–orbit coupling, which narrows the ground state's gap by 0.25 eV.", "As the Fermi level rises through the gap, the defect's charge goes from 0 to −1. (0/−1) lies 1.11 eV above the valence-band top and 0.11 eV below the conduction-band bottom. No positive state was found to be stable in the gap.", "Counting from the valence-band top, the study from r²SCAN+rVV10's energies, in the same gap, has (0/−1) at 0.90 eV.", "At a charge of 0, with three unpaired electrons and 93% of the atoms' spin on one Co, it has 4 Te at 2.62 to 2.64 Å, where Hg had 4 Te at 2.82 Å. At a charge of −1, with two unpaired electrons and 97% of the atoms' spin on one Co, it has 4 Te at 2.61 Å, where Hg had 4 Te at 2.82 Å.", "In HSE06 some of the charge is in a band at a charge of +3, so that state is left out.", "The level (0/−1) lies so near the conduction-band bottom that the charge −1 may not be stable."]}, "run_times": {"this_property": ["Our DFT code, r²SCAN single point, 2 runs (12 atoms): 13 s (36 k-points) and 36 s (120 k-points) on 4 vCPUs (AMD EPYC).", "Our DFT code, r²SCAN single point with band energies (12 atoms, 72 k-points, bands at 76 k-points): 22 s on 16 vCPUs (Intel Xeon).", "Our DFT code, r²SCAN single point with band energies, 2 runs (12 atoms, bands at 4 k-points): 16 s (64 k-points) and 22 s (72 k-points) on 4 vCPUs.", "Our DFT code, HSE06 single point with band energies (12 atoms, 48 k-points, bands at 1 k-point): 4.3 min on 16 vCPUs (AMD EPYC).", "Our DFT code, r²SCAN DFPT Γ-point phonons, permittivity and Born charges with their ground state (12 atoms, 72 k-points, further k-points of its own for the field's response): 1.9 min on 16 vCPUs (AMD EPYC).", "pydefect, finite-size charge corrections, 39 runs: 2 to 3 s each on 4 vCPUs, summing to 96 s.", "Its runs, timed or not, include those on the perfect crystal, and the semilocal search for the defect's structures."]}}